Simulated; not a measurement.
{"formula": "CaLaIr2Al", "space_group": "Imm2", "property": "plasma frequency and Fermi velocity", "method": {"name": "r²SCAN", "program": "The DFT code and BoltzTraP2 26.3.1", "known_error": "In our tests on 28 metals, its plasma frequencies missed the measured ones by 13% in the median and were mostly too high, most of all in the magnets Fe and FeSn, at 1.7 and 2.6 times the measured."}, "notes": ["BoltzTraP2 interpolated the bands from 818 irreducible k-points. The sums over the Fermi surface are at 300 K, without spin–orbit coupling. The plasma frequency is Drude's, unscreened. All electrons are taken to have one mean free path λ, which isn't calculated. Correlations that make electrons heavier are left out."], "structure": {"cell": {"a": 4.039, "b": 5.865, "c": 9.021}, "sites": [["Ca", "2a", 0, 0, 0], ["La", "2a", 0, 0, 0.3937], ["Ir", "4d", 0, 0.2572, 0.7018], ["Al", "2b", 0, 0.5, 0.2008]], "relaxed_in": "r²SCAN", "starting_structure": "a calculated one from the Open Quantum Materials Database"}, "values": {"plasma_frequency_eV": 3.65, "rms_fermi_velocity_1e5_m_per_s": 4.45, "resistivity_times_mean_free_path_1e-16_ohm_m2": 17.9, "lowest_plasma_frequency_eV": 2.49, "highest_plasma_frequency_eV": 5.06, "resistivity_times_mean_free_path_along_best_axis_1e-16_ohm_m2": 10.1, "resistivity_times_mean_free_path_along_worst_axis_1e-16_ohm_m2": 33.5}, "ground_state": {"method": "r²SCAN", "program": "dft", "energy_above_hull_meV_per_atom": 0, "magnetic_order": "none"}, "notes_on_the_results": {"notes": ["The plasma frequency is 5.06 eV along a, 2.84 along b and 2.49 along c, with a root mean square of 3.65. On their own k-mesh, these sums have 0.55 states per eV and atom at the Fermi level.", "The resistivity times λ is 10.1 × 10⁻¹⁶ Ω m² along a, 26.3 along b and 33.5 along c, with a harmonic mean of 17.9."]}, "run_times": {"this_property": ["r²SCAN single point with band energies, 4 runs (5 atoms, 576 k-points): from 27 s (bands at 120 k-points) to 43 s (bands at 298 k-points) on 4 vCPUs (AMD EPYC), summing to 2.2 min.", "r²SCAN single point with band energies (5 atoms, 576 k-points, bands at 818 k-points): 25 s on 16 vCPUs (AMD EPYC).", "BoltzTraP2, band interpolation and Boltzmann transport, 3 runs (5 atoms, 3 bands): from 4 s (120 irreducible k-points) to 5 s (818 irreducible k-points) on 4 vCPUs (Intel Xeon), summing to 13 s.", "Together these used 16 vCPU-minutes."]}}